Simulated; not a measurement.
{"formula": "Fe2VSe4", "space_group": "C2/m", "property": "shifts of the vibrations at Γ with pressure", "method": {"name": "harmonic modes at Γ, from force constants by displacements in r²SCAN+rVV10, in cells with 2% less and more volume, with the shape and atoms relaxed, in the same magnetic order", "program": "The DFT code, with our own scripts for the modes and their slopes", "known_error": "In our only test on a metal, Sb, the slope was nearly twice the measured one, while in 14 insulators without moments, half of 62 measured slopes, all under 10 cm⁻¹ per GPa, were met within 0.4."}, "notes": ["A Grüneisen parameter is −d ln ν/d ln V, and a slope is that times the frequency over the bulk modulus, both at zero pressure and 0 K.", "In our tests, two codes' Grüneisen parameters differed by up to 0.15 for lines above 170 cm⁻¹, and mostly by up to 0.4 for those from 90 to 150, and none under 90 was compared. For a line near 90 cm⁻¹ that pressure softens fast, they were −5.9 and −4.4.", "In our tests on 20 non-magnetic metals in r²SCAN, 1.5 times the k-points along each axis changed the highest line's Grüneisen parameter by 3% or less in 18, and by 10 and 14% in the other two.", "The cell's angles change too, so the axes' changes needn't add up to the volume's.", "The k-points can move a metal's low modes far: in our tests a denser mesh raised one by half in one metal, and made a large imaginary one real in another.", "Wavevectors q are in the reciprocal axes of the conventional cell.", "The remaining notes are on the crystal's structure and ground state.", "Without a U, r²SCAN+rVV10 can turn an insulating sulfide or selenide with moments into a metal, as r²SCAN did GaV₄S₈ in our tests, though most such metals had no gap in HSE06 either.", "r²SCAN+rVV10 can give a metal moments that are too large, or that the real one lacks, and can choose the wrong order."], "caution": "Some of these results are doubtful; see the notes after them.", "values": {"highest_mode_slope_cm-1_per_GPa": 4.9, "highest_mode_gruneisen_parameter": 1.22, "least_gruneisen_parameter_of_modes_from_50_cm-1": -0.3, "modes": [{"frequency_cm-1": 68, "symmetry": "Bu", "allowed_in": "infrared", "gruneisen_parameter": 7.3, "slope_cm-1_per_GPa": 8.1, "kinetic_energy_and_motion": "Se 64%, Fe 23%"}, {"frequency_cm-1": 79, "symmetry": "Bg", "allowed_in": "Raman", "gruneisen_parameter": -0.3, "slope_cm-1_per_GPa": -0.4, "kinetic_energy_and_motion": "Fe 51%, Se 49%"}, {"frequency_cm-1": 86, "symmetry": "Ag", "allowed_in": "Raman", "gruneisen_parameter": 2.7, "slope_cm-1_per_GPa": 3.8, "kinetic_energy_and_motion": "Se 50%, Fe 50%"}, {"frequency_cm-1": 107, "symmetry": "Au", "allowed_in": "infrared", "gruneisen_parameter": 1.1, "slope_cm-1_per_GPa": 1.9, "kinetic_energy_and_motion": "Se 69%, Fe 21%"}, {"frequency_cm-1": 109, "symmetry": "Ag", "allowed_in": "Raman", "gruneisen_parameter": 0.6, "slope_cm-1_per_GPa": 1.1, "kinetic_energy_and_motion": "Se 51%, Fe 49%"}, {"frequency_cm-1": 134, "symmetry": "Bu", "allowed_in": "infrared", "gruneisen_parameter": 0.5, "slope_cm-1_per_GPa": 1.0, "kinetic_energy_and_motion": "V 47%, Se 27%, Fe 26%"}, {"frequency_cm-1": 153, "symmetry": "Bg", "allowed_in": "Raman", "gruneisen_parameter": 1.6, "slope_cm-1_per_GPa": 3.9, "kinetic_energy_and_motion": "Se 98%"}, {"frequency_cm-1": 158, "symmetry": "Bu", "allowed_in": "infrared", "gruneisen_parameter": 1.6, "slope_cm-1_per_GPa": 4.0, "kinetic_energy_and_motion": "Fe 43%, Se 41%, V 16%; stretches Fe–Se"}, {"frequency_cm-1": 164, "symmetry": "Ag", "allowed_in": "Raman", "gruneisen_parameter": 0.4, "slope_cm-1_per_GPa": 1.0, "kinetic_energy_and_motion": "Se 86%"}, {"frequency_cm-1": 170, "symmetry": "Au", "allowed_in": "infrared", "gruneisen_parameter": 1.16, "slope_cm-1_per_GPa": 3.2, "kinetic_energy_and_motion": "Fe 55%, Se 45%; stretches Fe–Se"}, {"frequency_cm-1": 182, "symmetry": "Ag", "allowed_in": "Raman", "gruneisen_parameter": 1.12, "slope_cm-1_per_GPa": 3.3, "kinetic_energy_and_motion": "Se 85%"}, {"frequency_cm-1": 184, "symmetry": "Bg", "allowed_in": "Raman", "gruneisen_parameter": 1.6, "slope_cm-1_per_GPa": 4.8, "kinetic_energy_and_motion": "Se 53%, Fe 47%; stretches Fe–Se"}, {"frequency_cm-1": 203, "symmetry": "Bu", "allowed_in": "infrared", "gruneisen_parameter": 0.78, "slope_cm-1_per_GPa": 2.6, "kinetic_energy_and_motion": "Se 59%, Fe 37%; stretches Fe–Se"}, {"frequency_cm-1": 207, "symmetry": "Ag", "allowed_in": "Raman", "gruneisen_parameter": 1.28, "slope_cm-1_per_GPa": 4.3, "kinetic_energy_and_motion": "Se 80%, Fe 20%; stretches Fe–Se"}, {"frequency_cm-1": 209, "symmetry": "Au", "allowed_in": "infrared", "gruneisen_parameter": 1.62, "slope_cm-1_per_GPa": 5.5, "kinetic_energy_and_motion": "V 79%, Se 21%; stretches V–Se"}, {"frequency_cm-1": 217, "symmetry": "Bu", "allowed_in": "infrared", "gruneisen_parameter": 0.91, "slope_cm-1_per_GPa": 3.2, "kinetic_energy_and_motion": "Se 49%, V 33%, Fe 18%; stretches V–Se"}, {"frequency_cm-1": 219, "symmetry": "Ag", "allowed_in": "Raman", "gruneisen_parameter": 0.59, "slope_cm-1_per_GPa": 2.1, "kinetic_energy_and_motion": "Fe 53%, Se 47%; stretches Fe–Se"}, {"frequency_cm-1": 248, "symmetry": "Bu", "allowed_in": "infrared", "gruneisen_parameter": 1.22, "slope_cm-1_per_GPa": 4.9, "kinetic_energy_and_motion": "V 65%, Se 28%; stretches V–Se"}], "bulk_modulus_GPa": 62, "percent_change_of_axes_for_1_percent_of_volume": {"a": 0.53, "b": 0.2, "c": 0.43}}, "structure": {"cell": {"a": 13.098, "b": 3.606, "c": 6.497, "beta": 119.2}, "sites": [["Fe", "4i", 0.2482, 0, 0.2858], ["V", "2a", 0, 0, 0], ["Se", "4i", 0.117, 0, 0.455], ["Se", "4i", 0.369, 0, 0.0321]], "relaxed_in": "r²SCAN+rVV10", "starting_structure": "a calculated one from the Materials Project"}, "ground_state": {"method": "r²SCAN+rVV10", "program": "dft", "energy_above_hull_meV_per_atom": 60, "magnetic_order": "antiferromagnetic"}, "notes_on_the_results": {"notes": ["If it's really a metal, free electrons largely hide the infrared lines.", "Its harmonic spectrum, by frozen waves, has a mode of 43i cm⁻¹ at q = (1/2, 1/2, 0), so the crystal may distort at 0 K, and all of this is for the undistorted structure. r²SCAN can invent an imaginary mode in a magnetic metal: in our test it gave a stable ferromagnet (hcp Co) a large one, in two programs.", "The remaining notes are on the crystal's structure and ground state.", "Another structure of this formula, one from the Materials Project in space group Cm, lies 18 meV per atom below the crystal."]}, "run_times": {"this_property": ["r²SCAN+rVV10 relaxation in a fixed cell, 9 runs (14 atoms, 384 k-points, spin-polarised): from 33 s to 62 s (both of those: 4 steps) on 16 vCPUs (AMD EPYC), summing to 7.1 min.", "r²SCAN+rVV10 finite-difference Γ-point phonons with their ground state, 3 runs (14 atoms, 384 k-points, spin-polarised): 58 min to 2.0 h each on 16 vCPUs, summing to 4.1 h.", "Together these used 67 vCPU-hours."]}}